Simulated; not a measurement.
{"material": "amorphous Ge₃₃Sb₁₇S₂₈Te₂₂", "family": "selector and phase-change alloys", "design": {"base": "Ge", "second": "S", "second_percent": 28, "third": "Sb", "third_percent": 17, "fourth": "Te", "fourth_percent": 22}, "nominal_atomic_percent": {"Ge": 33.0, "S": 28.0, "Sb": 17.0, "Te": 22.0}, "method": "One cell of this glass, which learned potentials quenched from the melt and DFT then relaxed. One cell's values scatter about the glass's. The melts were cooled under a load, which was chosen to bring six trial glasses near their measured densities. So fast a quench leaves more disorder than a real glass has, and the composition may really crystallise or unmix. VASP then calculated the cells in r²SCAN+rVV10 at one k-point, without spin. A cell counts as relaxed if no force is over 0.15 eV/Å. A learned potential proposes how the ions follow a strain or a field, and directions in which it slides are pinned. That can leave one cell's modulus a fifth too high. The moduli are Voigt's averages, an upper bound. Neighbours are counted within 0.4 Å of the sum of their covalent radii but not across four-membered rings, and their means are over the atoms. The mean bond length averages each kind of bond's median. The formation energy is from the elements' crystals and molecules, whose runs had their own cutoff and k-meshes, with no correction. The electrons' responses are plain r²SCAN's. The spectrum is of independent electrons on a finer mesh, with the empty bands raised by HSE06's shift. Tauc's line is fitted where α is 100,000 to 400,000 per cm. The index is at 1550 nm, from that spectrum alone. The index leaves out the defects' absorption, below the Tauc gap or under 0.25 eV in r²SCAN. A nearly gapless cell's index can be a fifth from the others'.", "check_against_measurements": {"summary": "Against measurements on chalcogenide films and glasses, this method's mean error, and its root-mean-square error in a change, were: density 3% low and 4% (32 cases, and 1 with no value); Young's modulus 14% low and 20% (32 cases); index 7% high and 11% (18 cases); dielectric constant κ 4% high and 24% (8 cases, and 2 with no value); Tauc gap 22% low and 29% (27 cases). Over amorphous materials of all sorts, they were 1% high and 2% for 50 bond lengths, and 1% high and 13% for 53 coordination numbers. Between like materials the Tauc gap did no better than predicting no change. There were too few cases to judge dielectric constant κ. No formation energy or thermal conductivity was compared.", "properties": {"density": {"bar": "met", "least_change_taken_as_resolved": "10%"}, "Young's modulus": {"bar": "missed, with an error in a change of 20%, against a bar of 13% and 44% for predicting no change", "least_change_taken_as_resolved": "22%"}, "refractive index": {"bar": "missed, with an error in a change of 11%, against a bar of 3.5% and 22% for predicting no change", "least_change_taken_as_resolved": "13%"}, "mean bond length": {"bar": "missed, with an error in a change of 2.7% among films, against a bar of 2% and 22% for predicting no change", "least_change_taken_as_resolved": "4%"}, "mean coordination number": {"bar": "missed, with an error in a change of 13% (15% among films), against a bar of 10% and 69% for predicting no change", "least_change_taken_as_resolved": "17%"}}, "failed": {"Tauc gap, between like materials": "an error in a change of 29%, against a bar of 9% and 24% for predicting no change"}}, "atoms_in_the_cell": {"Ge": 34, "S": 29, "Sb": 18, "Te": 23}, "density_g_per_cm3": 4.783, "youngs_modulus_gpa": 28.365, "mean_coordination": 2.885, "mean_bond_length_angstrom": 2.596, "formation_energy_ev_per_atom": -0.054, "refractive_index": 3.903, "tauc_gap_ev": 0.55, "bulk_modulus_gpa": 21.359, "shear_modulus_gpa": 11.091, "hse06_gap_between_levels_at_gamma_ev": 0.693, "failures": ["It gave no response to a field. Its ε∞ was very uneven or far too large, as a level in the gap can make it, and is left out."], "structure_from_the_learned_potential": {"cubic_cell_side_angstrom": 14.265, "positions_angstrom": {"Ge": [[2.056, 10.068, 4.697], [4.939, 6.338, 0.951], [9.556, 4.975, 6.196], [12.184, 1.139, 8.136], [12.84, 9.743, 13.27], [11.513, 14.023, 0.608], [10.917, 7.166, 6.214], [4.194, 10.698, 7.467], [1.734, 4.645, 7.985], [2.784, 11.95, 3.152], [2.467, 13.087, 13.859], [5.235, 0.172, 7.612], [5.692, 12.768, 1.492], [6.139, 9.281, 3.438], [7.751, 7.249, 10.385], [7.157, 2.08, 0.186], [6.678, 0.755, 12.37], [13.395, 5.125, 8.051], [13.88, 10.413, 4.182], [9.934, 10.813, 11.733], [11.149, 13.282, 4.815], [0.934, 7.163, 12.46], [12.845, 9.109, 8.989], [14.115, 3.911, 10.948], [13.087, 6.379, 13.542], [13.331, 5.122, 3.817], [5.891, 2.992, 2.342], [8.398, 4.857, 13.69], [13.647, 12.914, 1.353], [1.977, 0.012, 8.688], [11.055, 1.509, 4.867], [10.567, 12.942, 10.349], [1.294, 6.252, 1.578], [4.238, 0.989, 11.839]], "S": [[11.685, 9.219, 11.095], [11.118, 5.518, 3.104], [2.116, 11.181, 6.656], [2.082, 7.705, 0.076], [7.76, 5.759, 7.431], [1.396, 4.124, 5.753], [13.083, 6.399, 6.097], [4.698, 4.128, 7.086], [9.285, 2.697, 14.172], [4.443, 8.023, 2.703], [11.082, 11.215, 13.717], [1.744, 5.303, 11.504], [7.93, 1.544, 10.663], [7.952, 11.851, 5.288], [6.975, 2.742, 4.414], [0.189, 7.242, 3.242], [3.26, 13.188, 11.797], [4.597, 12.508, 8.749], [12.886, 1.955, 6.064], [4.93, 7.625, 6.443], [0.141, 1.645, 8.94], [10.63, 8.33, 8.173], [13.221, 6.77, 9.723], [13.613, 10.678, 1.944], [0.432, 2.18, 12.516], [0.298, 12.794, 13.531], [11.867, 7.941, 0.197], [14.042, 4.897, 0.678], [4.856, 12.655, 3.699]], "Sb": [[6.13, 5.542, 5.639], [14.066, 0.135, 11.007], [1.066, 14.116, 3.086], [10.11, 3.288, 2.876], [8.197, 13.789, 9.263], [10.724, 6.538, 10.219], [2.805, 7.41, 4.982], [10.044, 11.633, 6.591], [10.329, 12.458, 2.475], [7.082, 0.317, 5.162], [3.509, 3.055, 5.226], [6.477, 9.852, 6.058], [5.808, 8.672, 13.305], [9.998, 9.479, 2.382], [5.607, 10.779, 11.225], [11.406, 9.506, 4.896], [2.85, 2.895, 13.196], [3.506, 8.667, 9.374]], "Te": [[2.911, 0.386, 6.163], [7.532, 9.79, 9.433], [1.431, 9.437, 11.215], [1.539, 7.475, 7.634], [8.159, 14.214, 2.409], [5.91, 3.98, 12.78], [3.303, 10.958, 0.75], [7.438, 12.473, 12.6], [8.322, 7.928, 4.139], [10.883, 4.2, 8.51], [12.564, 12.55, 8.673], [12.459, 1.797, 2.307], [3.188, 4.623, 2.249], [7.12, 10.441, 1.322], [9.052, 1.237, 7.051], [13.717, 12.863, 5.214], [8.483, 8.062, 12.911], [7.29, 5.295, 1.951], [3.914, 1.846, 9.411], [5.101, 6.734, 11.056], [3.182, 0.91, 0.988], [11.678, 4.601, 12.368], [11.414, 0.863, 11.56]]}}, "structure_relaxed_by_dft": {"cubic_cell_side_angstrom": 14.358, "positions_angstrom": {"Ge": [[2.044, 10.181, 4.757], [5.017, 6.5, 1.056], [9.592, 5.052, 6.145], [12.337, 1.169, 8.311], [12.9, 9.745, 13.42], [11.623, 14.268, 0.603], [10.981, 7.267, 6.24], [4.24, 10.846, 7.518], [1.721, 4.621, 8.028], [2.778, 11.994, 3.148], [2.436, 13.177, 13.927], [5.369, 0.317, 7.705], [5.592, 12.723, 1.318], [6.258, 9.457, 3.409], [7.633, 7.11, 10.446], [7.459, 1.653, 0.475], [6.64, 1.282, 12.439], [13.453, 5.177, 8.018], [13.943, 10.528, 4.227], [9.963, 10.765, 11.833], [11.152, 13.416, 4.78], [0.892, 7.182, 12.581], [13.001, 9.128, 9.107], [14.174, 3.923, 11.043], [13.16, 6.373, 13.703], [13.476, 5.182, 3.898], [5.936, 2.967, 2.221], [8.502, 4.724, 13.782], [13.689, 12.997, 1.396], [2.072, 0.028, 8.694], [10.908, 1.536, 5.213], [10.751, 12.96, 10.623], [1.323, 6.302, 1.615], [4.193, 1.074, 11.936]], "S": [[11.821, 9.176, 11.211], [11.23, 5.457, 3.211], [2.141, 11.364, 6.675], [2.132, 7.697, 0.061], [7.798, 5.892, 7.38], [1.371, 4.1, 5.794], [13.181, 6.522, 6.122], [4.716, 4.195, 7.079], [9.413, 2.58, 14.306], [4.525, 8.141, 2.772], [11.107, 11.191, 13.834], [1.681, 5.323, 11.588], [8.019, 1.614, 10.664], [8.084, 11.937, 5.235], [6.88, 2.75, 4.396], [0.182, 7.316, 3.243], [3.345, 13.311, 11.895], [4.761, 12.693, 8.751], [12.905, 1.908, 6.163], [4.956, 7.736, 6.445], [0.249, 1.664, 9.008], [10.731, 8.408, 8.222], [13.295, 6.773, 9.766], [13.693, 10.74, 1.979], [0.446, 2.202, 12.657], [0.25, 12.902, 13.638], [11.931, 7.934, 0.263], [14.199, 4.899, 0.708], [4.902, 12.606, 3.578]], "Sb": [[6.128, 5.655, 5.632], [14.268, 0.159, 11.079], [1.046, 14.197, 3.141], [10.372, 3.16, 2.974], [8.286, 13.707, 9.692], [10.794, 6.647, 10.263], [2.837, 7.514, 5.048], [10.122, 11.692, 6.586], [10.374, 12.57, 2.387], [7.081, 0.422, 5.294], [3.531, 3.117, 5.212], [6.562, 10.047, 6.1], [5.706, 8.734, 13.331], [10.129, 9.54, 2.355], [5.638, 10.837, 11.208], [11.458, 9.604, 4.906], [2.798, 2.907, 13.399], [3.518, 8.759, 9.501]], "Te": [[3.106, 0.439, 6.173], [7.416, 9.661, 9.4], [1.38, 9.443, 11.325], [1.63, 7.471, 7.75], [8.018, 14.106, 2.395], [6.043, 3.977, 12.717], [3.186, 10.99, 0.719], [7.447, 12.699, 12.408], [8.441, 7.988, 4.009], [10.936, 4.307, 8.481], [12.673, 12.712, 8.813], [12.718, 1.899, 2.089], [3.284, 4.751, 2.327], [7.175, 10.445, 1.109], [9.03, 1.358, 7.173], [13.747, 12.983, 5.236], [8.33, 7.905, 12.973], [7.348, 5.25, 1.939], [3.868, 1.96, 9.509], [4.971, 6.675, 11.018], [3.18, 0.87, 1.028], [11.778, 4.631, 12.439], [11.643, 0.874, 11.733]]}}, "run_times": ["melt and quench on a learned NEP in LAMMPS, and an anneal on PET-MAD-S 1.6, 6 runs (96 to 104 atoms): 1,030 to 1,258 s each on 4 vCPUs (AMD EPYC).", "r²SCAN+rVV10 relaxation in VASP, 6 runs (96 to 104 atoms): 345 to 1,016 s each on 16 vCPUs (AMD EPYC, Intel Xeon).", "r²SCAN response to a field in VASP, 4 runs (96 to 104 atoms): 1,359 to 3,476 s each on 16 vCPUs (AMD EPYC, Intel Xeon).", "r²SCAN+rVV10 force constants in VASP, 4 runs (96 to 104 atoms): 681 to 1,175 s each on 16 vCPUs (AMD EPYC, Intel Xeon).", "r²SCAN+rVV10 elastic constants in VASP, 6 runs (96 to 104 atoms): 736 to 1,554 s each on 16 vCPUs (AMD EPYC, Intel Xeon).", "HSE06 levels in VASP, 4 runs (96 to 104 atoms): 138 to 254 s each on 16 vCPUs (AMD EPYC).", "r²SCAN optical spectrum in VASP, 4 runs (96 to 104 atoms): 415 to 999 s each on 16 vCPUs (AMD EPYC, Intel Xeon)."]}